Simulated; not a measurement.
{"series": "Hf in place of Ge at the dislocations of Ge", "what_changes": "the dislocation", "about": "These values are gathered from the members' own records, and the series may have further members that aren't given here. A pair of members is compared in the methods that have both. The methods disagree on it if two put it in opposite orders, each by more than any stated margin, and it's otherwise too close to tell if one is within that margin. Signs are counted likewise. A percentage is null where the mean size is within the margin. Agreement between methods doesn't show that they're right.", "quantities": [{"quantity": "the binding energy at the best place found, with the Fermi level at mid-gap unless a note says otherwise, in eV (positive for attraction)", "methods_and_checks": ["Plane-wave PAW DFT, on periodic arrays of dislocations 1 to 4 nm apart. r²SCAN relaxed the structures, and the other methods are single points. This kind of calculation missed its small check against measurements. In Si, r²SCAN binds neutral O 44% and neutral B 90% more strongly than measured, and neutral Au 53% more weakly, though measurements average over sites. A weaker check of sites, mostly against images of nitride alloys, passed with 9 of 10: in eight cases in GaN, AlN and diamond (four from one experiment) r²SCAN puts the solute on the observed side of the core, as its size alone would, and in GaN it picks the dislocation that gathers more Al, but not the one that gathers more Mg. Binding energies in other hosts, and the charge levels, are unchecked."], "members": [{"member": "30° Shockley partial", "note": "Its record lists doubts.", "r²SCAN": 1.05, "HSE06": 1.11, "dielectric-dependent r²SCAN hybrid": 1.02}, {"member": "90° Shockley partial (double period)", "note": "Its record lists doubts.", "r²SCAN": 1.3, "HSE06": 1.36, "dielectric-dependent r²SCAN hybrid": 1.27}, {"member": "90° Shockley partial (single period)", "note": "Its charge is −2 at the core and 0 in the perfect crystal. Its record lists doubts.", "r²SCAN": 1.91, "HSE06": 2.02, "dielectric-dependent r²SCAN hybrid": 1.9}, {"member": "perfect screw dislocation (glide set)", "note": "Its Fermi level is 48% of the way up the gap. In r²SCAN the clean cell would itself take up charge at that Fermi level, so the neutral line isn't the true reference there. Its record lists other doubts.", "r²SCAN": 1.47, "HSE06": 1.58, "dielectric-dependent r²SCAN hybrid": 1.45}], "agreement": {"margin": 0.03, "all methods": {"on_each_member's_sign": {"agree": 4, "disagree": 0}, "on_each_pair's_order": {"agree": 6, "disagree": 0}}, "HSE06 against r²SCAN": {"on_each_member's_sign": {"agree": 4, "disagree": 0}, "on_each_pair's_order": {"agree": 6, "disagree": 0}, "mean_difference": 0.085, "mean_absolute_difference_as_percent_of_the_mean_size": 5.9, "mean_absolute_difference_in_changes_between_members_as_percent_of_their_mean_size": 7.3}, "dielectric-dependent r²SCAN hybrid against r²SCAN": {"on_each_member's_sign": {"agree": 4, "disagree": 0}, "on_each_pair's_order": {"agree": 6, "disagree": 0}, "mean_difference": -0.0225, "mean_absolute_difference_as_percent_of_the_mean_size": 1.6, "mean_absolute_difference_in_changes_between_members_as_percent_of_their_mean_size": 2.5}}}]}